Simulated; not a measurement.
{"formula": "Na3Ag2IrO6", "space_group": "C2/m", "property": "plasma frequency and Fermi velocity", "method": {"name": "r²SCAN", "program": "The DFT code and BoltzTraP2 26.3.1", "known_error": "In our tests on 28 metals, its plasma frequencies missed the measured ones by 13% in the median and were mostly too high, most of all in the magnets Fe and FeSn, at 1.7 and 2.6 times the measured."}, "notes": ["BoltzTraP2 interpolated the bands from 1581 irreducible k-points. The sums over the Fermi surface are at 300 K, without spin–orbit coupling. The plasma frequency is Drude's, unscreened. All electrons are taken to have one mean free path λ, which isn't calculated. Correlations that make electrons heavier are left out.", "These are the figures of the magnetic order that is given, and can change much with that order.", "The remaining notes are on the crystal's structure and ground state.", "Without a U, r²SCAN can turn an insulating oxide or halide with moments into a metal.", "The magnetic orders were compared without spin–orbit coupling, which is strong on Ir, and can change which is lowest.", "r²SCAN can give a metal moments that are too large, or that the real one lacks, and can choose the wrong order."], "caution": "Some of these results are doubtful; see the notes after them.", "values": {"plasma_frequency_eV": 0.76, "rms_fermi_velocity_1e5_m_per_s": 1.15, "resistivity_times_mean_free_path_1e-16_ohm_m2": 107, "lowest_plasma_frequency_eV": 0.29, "highest_plasma_frequency_eV": 1.07, "resistivity_times_mean_free_path_along_best_axis_1e-16_ohm_m2": 60.2, "resistivity_times_mean_free_path_along_worst_axis_1e-16_ohm_m2": 415}, "structure": {"cell": {"a": 6.034, "b": 9.614, "c": 5.678, "beta": 114.71}, "sites": [["Na", "2a", 0, 0, 0], ["Na", "4g", 0, 0.3268, 0], ["Ag", "4h", 0, 0.1666, 0.5], ["Ir", "2d", 0, 0.5, 0.5], ["O", "4i", 0.2899, 0, 0.6837], ["O", "8j", 0.2029, 0.3564, 0.7306]], "relaxed_in": "r²SCAN", "starting_structure": "a calculated one, made by putting other elements into a structure from the Materials Project or the Crystallography Open Database and relaxing it with the learned potential PET-OMat"}, "ground_state": {"method": "r²SCAN", "program": "dft", "energy_above_hull_meV_per_atom": 56, "magnetic_order": "antiferromagnetic"}, "notes_on_the_results": {"notes": ["The plasma frequency is 1.07 eV along b, 0.72 at 2° from a and 0.29 at 2° from the normal to the ab plane, with a root mean square of 0.76. On their own k-mesh, these sums have 0.21 states per eV and atom at the Fermi level.", "The resistivity times λ is 60.2 × 10⁻¹⁶ Ω m² along b, 112 at 2° from a and 415 at 2° from the normal to the ab plane, with a harmonic mean of 107.", "In this method it has few carriers, whose number rests on a slight overlap of the bands, so these figures are only rough."]}, "run_times": {"this_property": ["r²SCAN single point with band energies, 11 runs (24 atoms, 300 k-points, spin-polarised): from 59 s (bands at 78 k-points) to 3.6 min (bands at 320 k-points) on 16 vCPUs (Intel Xeon), summing to 22 min.", "BoltzTraP2, band interpolation and Boltzmann transport, 4 runs (24 atoms, 12 bands): from 3 s (78 irreducible k-points) to 12 s (1,581 irreducible k-points) on 4 vCPUs (AMD EPYC), summing to 22 s.", "Together these used 5.9 vCPU-hours."]}}